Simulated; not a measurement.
{"formula": "Pd5PbSi", "space_group": "P4/mmm", "property": "Bader charges", "method": {"name": "r²SCAN, with Bader's analysis of the density", "program": "our DFT code", "known_error": "In our tests on over 100 crystals, our DFT code's and VASP's mean charges of an element differed by 0.01 e in the median, and by about 0.3 e at most, in perchlorates, where our DFT code's match a calculation with all the electrons."}, "notes": ["Sites are numbered by element in the order of the structure's list, and are given only where an element's atoms differ by 0.05 e or more.", "A Bader charge is not an oxidation state: in a salt it's usually smaller, and in an alloy it also counts how the atoms share the space.", "Our own script averages the atoms' charges, and gives any maximum of the density on a bond between two like atoms of a non-metal or metalloid to those atoms.", "Electrons between the atoms, as in an electride, count as an atom's unless the density has a maximum there.", "The values leave out spin–orbit coupling."], "values": {"mean_charges_e": {"Pd": -0.32, "Pb": 0.61, "Si": 0.96}, "charges_of_unlike_sites_e": {"Pd1": -0.27, "Pd2": -0.33}, "mean_basin_volumes_Å3": {"Pd": 17.0, "Pb": 18.0, "Si": 10.1}}, "structure": {"cell": {"a": 3.996, "c": 7.082}, "sites": [["Pd", "1a", 0, 0, 0], ["Pd", "4i", 0, 0.5, 0.3017], ["Pb", "1c", 0.5, 0.5, 0], ["Si", "1b", 0, 0, 0.5]], "relaxed_in": "r²SCAN", "starting_structure": "a calculated one, made by putting other elements into a structure from the Materials Project or the Crystallography Open Database and relaxing it with the learned potential PET-OMat"}, "ground_state": {"method": "r²SCAN", "program": "our DFT code", "energy_above_hull_meV_per_atom": 0, "magnetic_order": "none"}, "run_times": {"this_property": ["Our DFT code, r²SCAN single point with Bader charges (7 atoms, 810 k-points): 36 s on 4 vCPUs (Intel Xeon)."]}}